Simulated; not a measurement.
{"formula": "NaZnPO4", "space_group": "P2_1/c", "property": "point defect", "of": {"defect": "Cl on O's site", "site": ["O", "4e", 0.3055, 0.6441, 0.087]}, "method": {"name": "HSE06 supercell at one k-point, with the atoms held where r²SCAN left them after a search in PBEsol, and corrected for its size", "program": "VASP 6.6.1, with our DFT code for the band gap and the permittivities, and pydefect 0.10.1 for the correction"}, "notes": ["The remaining notes are on the crystal's structure and ground state.", "The gap in r²SCAN is typically 20 to 30% too narrow, by our tests."], "caution": "Some of these results are doubtful; see the notes after them.", "structure": {"cell": {"a": 5.201, "b": 9.957, "c": 8.991, "beta": 124.95}, "sites": [["Na", "4e", 0.2007, 0.1164, 0.4841], ["Zn", "4e", 0.3019, 0.6699, 0.5068], ["P", "4e", 0.4202, 0.0983, 0.2195], ["O", "4e", 0.1126, 0.1265, 0.202], ["O", "4e", 0.3055, 0.6441, 0.087], ["O", "4e", 0.4164, 0.1745, 0.0701], ["O", "4e", 0.4724, 0.553, 0.714]], "relaxed_in": "r²SCAN", "starting_structure": "a calculated one from the Materials Project"}, "values": {"host_band_gap_eV": 5.87, "stable_charges": [1, -1], "transition_levels": [{"charges": "+1/-1", "above_valence_band_eV": 3.81, "below_conduction_band_eV": 2.06}]}, "ground_state": {"method": "r²SCAN", "program": "our DFT code", "energy_above_hull_meV_per_atom": 0, "magnetic_order": "none"}, "notes_on_the_results": {"notes": ["Charges from +1 to −1 were calculated, in a supercell of 112 atoms whose images lie 12.4 Å apart. There, at one mean-value k-point, away from Γ, VASP relaxed 13 defect structures with PBEsol, and then, with r²SCAN, the best at each charge that the defect held. A relaxation stops, often at its first step in the second functional, once it is predicted to gain under 4 meV more in the first or 8 meV in the second, and that gain is counted. One that runs out of steps may have up to 50 meV left. The size correction (after Kumagai and Oba) uses a static permittivity of 4.7 to 5.8 by axis. Of three sites it is on the one that is lowest at a charge of +1, by 0.02 and 0.11 eV in PBEsol. Its other charges were started only there, and on another site its levels may differ. Of the four sites that O has, only three were calculated.", "VASP then ran HSE06 on three of the defect's structures and on the perfect cell, with the atoms held. Those are the states that were stable in r²SCAN or might become so, and the hybrid hasn't tested any other charge. The valence-band top is the perfect cell's highest level, moved by r²SCAN's step from its k-point to the true top, and the gap of 5.9 eV is HSE06's by our DFT code.", "As the Fermi level rises through the gap, the defect's charge goes from +1 to −1. (+1/−1) lies 3.81 eV above the valence-band top and 2.06 eV below the conduction-band bottom. It takes more than one electron at once (negative U), and there the charge 0 lies 0.32 eV higher.", "Counting from the valence-band top, the study from r²SCAN's energies, in the same gap, has (+1/−1) at 3.70 eV.", "At a charge of +1, it has 1 P at 2.16 Å, 1 Zn at 2.51 Å and 3 Na at 2.70 to 3.04 Å, where O had 1 P at 1.56 Å, 1 Zn at 1.98 Å and 3 Na at 2.34 to 2.99 Å, and lies 0.4 Å off the site. At a charge of −1, it has 2 Zn at 2.46 to 3.13 Å and 4 Na at 2.67 to 3.24 Å, where O had 1 P at 1.56 Å, 1 Zn at 1.98 Å and 3 Na at 2.34 to 2.99 Å (of which 1 P is now 3.47 Å away), and lies 2.1 Å off the site.", "At a charge of −1 it has moved so far that it is really an interstitial beside a vacancy. Only the nearest neighbours are listed, so longer bonds may be left out.", "HSE06 often makes so wide a gap too narrow, by a few tenths of an eV or, in the widest, by over 2 eV, so levels may lie further from one edge or both than is given, and one just inside the true gap may be missed.", "Another form of this crystal is 1 meV per atom lower, so this one may be unstable to a distortion that this supercell can't hold."], "on_the_method": {"known_error": "Twenty donors' levels were 0.13 eV from measured ones on average, but the eight deeper than 0.1 eV were 0.3 off and the worst 1.2."}}, "run_times": {"this_property": ["Our DFT code, r²SCAN single point (28 atoms, 24 k-points): 13 s on 4 vCPUs (AMD EPYC).", "Our DFT code, HSE06 single point with band energies (28 atoms, 12 k-points, bands at 2 k-points): 97 s on 16 vCPUs (AMD EPYC).", "Our DFT code, r²SCAN single point with band energies (28 atoms, 72 k-points, bands at 4 k-points): 10 s on 16 vCPUs (AMD EPYC).", "Our DFT code, r²SCAN DFPT Γ-point phonons, permittivity and Born charges with their ground state (28 atoms, 24 k-points, further k-points of its own for the field's response): 45 s on 16 vCPUs (AMD EPYC).", "pydefect, finite-size charge corrections, 14 runs: 2 to 3 s each on 4 vCPUs (AMD EPYC), summing to 30 s.", "Its runs, timed or not, include those on the perfect crystal, and the semilocal search for the defect's structures."]}}